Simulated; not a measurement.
{"formula": "CaCO3", "space_group": "Ama2", "property": "band gap", "method": {"name": "HSE06, without phonons or spin–orbit coupling, but for the values that name the coupling", "program": "dft"}, "notes": ["HSE06's band edges were sought on its k-mesh, at points where the ground state's bands lie at or near their edges, and where its own levels pointed to a narrower gap. So a place that symmetry doesn't fix is usually taken from those bands, and is only rough.", "Coordinates of k are in the reciprocal axes of the conventional cell."], "values": {"band_gap_eV": 6.62, "gap_type": "indirect", "valence_top_at": "near k = (0, 0, 0.65)", "conduction_bottom_at": "Γ", "least_direct_gap_eV": 7.04, "least_direct_gap_at": "near k = (0, 0.01, 0.36)", "band_gap_with_spin_orbit_eV": 6.62}, "structure": {"cell": {"a": 8.507, "b": 6.364, "c": 4.524}, "sites": [["Ca", "4a", 0, 0, 0], ["C", "4b", 0.25, 0.1439, 0.4382], ["O", "4b", 0.25, 0.1068, 0.1597], ["O", "8c", 0.117, 0.1647, 0.5713]], "relaxed_in": "r²SCAN", "starting_structure": "a calculated one from the Alexandria database"}, "ground_state": {"method": "r²SCAN", "program": "dft", "energy_above_hull_meV_per_atom": 46, "band_gap_eV": 5.26, "magnetic_order": "none"}, "notes_on_the_results": {"notes": ["Spin–orbit coupling doesn't change the gap in r²SCAN on this structure, and so is taken not to change HSE06's.", "The remaining notes are on the crystal's structure and ground state.", "The crystal lies 46 meV per atom above another structure of this formula, a measured one (COD 9000965) in space group R-3c."], "on_the_method": {"known_error": "In our tests on 19 crystals other than halides to which it gave over 6 eV, HSE06 missed the measured gap, mostly an edge of absorption, by 0.65 eV on average, and was usually too narrow."}}, "run_times": {"this_property": ["HSE06 single point with band energies (10 atoms, 63 k-points, bands at 6 k-points): 13 s on 16 vCPUs (Intel Xeon).", "r²SCAN+SOC single point with band energies (10 atoms, 96 k-points, with a search for the band edges over many further k-points): 14 s on 16 vCPUs (Intel Xeon).", "Together these used 7.2 vCPU-minutes.", "Of these, the runs added for a study of the band edges with spin–orbit coupling (methods run: r²SCAN+SOC) used 3.7 vCPU-minutes.", "A calculation may also rest on runs that weren't added for it."]}}